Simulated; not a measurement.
{"formula": "Sc2CoNiGa10", "space_group": "P4/mmm", "property": "relaxed structure and formation energy", "method": {"name": "r²SCAN", "program": "dft", "known_error": "On alloys and other crystals with few anions or none in our tests, it missed measured formation enthalpies by 0.05 eV per atom and volumes by 1.5% on average. Its competing phases and elements may have used any of our builds. Put on one zero, their energies agreed within 0.13 meV per atom in nine of ten, but about one magnetic run in fifty ended in another state."}, "notes": ["A learned potential took the relaxation's first steps, and DFT finished it. No distortion of lower symmetry was looked for, except any that an order of spins or orbitals brings, so the crystal may be unstable against one.", "The hull is built from a list of measured and predicted phases of these elements, in the same method. Most of those were relaxed by a learned potential and then loosely by DFT, which in a few left the potential's cell as it was.", "In our tests the cohesive energies of 22 transition metals missed by 0.4 eV per atom on average, and a compound carries its elements' errors in proportion.", "The states at the Fermi level are averaged over about 0.1 eV.", "A label such as Ga1 counts that element's sites, in the structure's order.", "Our list of phases has no other structure of this formula, so none was compared.", "r²SCAN puts the magnetic metals Cr, Fe and Co too low in energy beside many of their compounds, so one that has been made can seem unstable, most of all where that element is among its competing phases. In our tests, the formation energies of CoSb, Co₂P, Zr₂Co, HfCo₂, FeGe, FeSi and Cr₃Si lay about 0.1 to 0.2 eV per atom above measured ones, but those of Pt's alloys with Cr or Fe (CrPt₃, FePt, FePt₃ and Fe₃Pt) lay about as far below."], "structure": {"cell": {"a": 4.118, "c": 13.074}, "sites": [["Sc", "2g", 0, 0, 0.2487], ["Co", "1a", 0, 0, 0], ["Ni", "1b", 0, 0, 0.5], ["Ga", "2h", 0.5, 0.5, 0.2509], ["Ga", "4i", 0, 0.5, 0.0982], ["Ga", "4i", 0, 0.5, 0.3998]], "relaxed_in": "r²SCAN", "before_relaxation": {"source": "a guess, made by putting other elements into another crystal's structure, and relaxing or resizing it with learned potentials", "space_group": "P4/mmm", "cell": {"a": 4.113, "c": 13.105}, "sites": [["Sc", "2g", 0, 0, 0.249], ["Co", "1a", 0, 0, 0], ["Ni", "1b", 0, 0, 0.5], ["Ga", "2h", 0.5, 0.5, 0.2512], ["Ga", "4i", 0, 0.5, 0.098], ["Ga", "4i", 0, 0.5, 0.3999]]}}, "values": {"formation_energy_eV_per_atom": -0.452, "energy_above_hull_meV_per_atom": 0, "cohesive_energy_eV_per_atom": 3.73, "band_gap_eV": 0.0, "states_at_fermi_level_per_eV_per_atom": 0.25, "unenhanced_sommerfeld_coefficient_mJ_per_K2_per_mol_of_atoms": 0.59, "density_g_per_cm3": 6.78, "volume_Å3_per_atom": 15.83, "magnetic_order": "none", "dimensions_of_bonding": 3, "is_polar": false, "nearest_neighbours_Å": {"Co–Ga": 2.43, "Ni–Ga": 2.44, "Ga–Ga": 2.57, "Sc–Ga": 2.85}, "neighbours": {"Sc": "12 Ga (8 at 2.85 and 4 at 2.91 Å) and 1 Co at 3.25 Å", "Co": "8 Ga at 2.43 Å and 2 Sc at 3.25 Å", "Ni": "8 Ga at 2.44 Å [cube]", "Ga1": "8 Ga (4 at 2.83 and 4 at 2.87 Å) and 4 Sc at 2.91 Å [cuboctahedron]", "Ga2": "2 Co at 2.43 Å, 7 Ga (1 at 2.57, 2 at 2.87 and 4 at 2.91 Å) and 2 Sc at 2.85 Å", "Ga3": "2 Ni at 2.44 Å, 7 Ga (1 at 2.62, 2 at 2.83 and 4 at 2.91 Å) and 2 Sc at 2.85 Å"}, "shortest_distances_of_other_pairs_Å": {"Sc–Ni": 3.29}, "lowest_mixture_of_other_formulas": [{"formula": "ScCoGa5", "space_group": "P4/mmm", "share_of_atoms": 0.5, "formation_energy_eV_per_atom": -0.436, "structure_is_from": "the Materials Project"}, {"formula": "ScNiGa5", "space_group": "P4/mmm", "share_of_atoms": 0.5, "formation_energy_eV_per_atom": -0.466, "structure_is_from": "the Materials Project"}], "energy_above_that_mixture_meV_per_atom": -1}, "notes_on_the_results": {"notes": ["The formation energy is relative to hcp Sc (ferromagnetic in r²SCAN, unlike the real metal; the moments lower that metal by about 40 meV per Sc atom), ferromagnetic fcc Co (lower in r²SCAN than its usual form), ferromagnetic fcc Ni and α-Ga.", "The relaxed crystal is itself among the listed phases, one built by analogy with a form of U₂CoNiGa₁₀.", "No lower state came from starting with parallel or opposed spins."]}, "run_times": {"relaxation_and_ground_state": ["The learned potential PET-OMat, first guess at the structure, which DFT may not use (14 atoms): 10 s on 4 vCPUs (AMD EPYC).", "r²SCAN single point, 5 runs (14 atoms): from 9 s (144 k-points, light settings) to 27 s (392 k-points) on 4 vCPUs (AMD EPYC), summing to 81 s.", "r²SCAN single point, 3 runs (28 atoms, 72 k-points, spin-polarised, light settings): 16 to 23 s each on 16 vCPUs (AMD EPYC), summing to 56 s.", "r²SCAN relaxation (14 atoms, 243 k-points, 5 steps): 9 s on 16 vCPUs (AMD EPYC).", "r²SCAN single point with band energies (14 atoms, 196 k-points, bands at 121 k-points): 15 s on 16 vCPUs (Intel Xeon).", "Together these used 27 vCPU-minutes."]}}